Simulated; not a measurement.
{"formula": "Ni2P2O7", "space_group": "P2_1/c", "property": "Bader charges", "method": {"name": "r²SCAN+U (U = 2.4 eV on Ni), with Bader's analysis of the density", "program": "our DFT code", "known_error": "In our tests on over 100 crystals, our DFT code's and VASP's mean charges of an element differed by 0.01 e in the median, and by about 0.3 e at most, in perchlorates, where our DFT code's match a calculation with all the electrons."}, "notes": ["Sites are numbered by element in the order of the structure's list, and are given only where an element's atoms differ by 0.05 e or more.", "A Bader charge is not an oxidation state: in a salt it's usually smaller, and in an alloy it also counts how the atoms share the space.", "Our own script averages the atoms' charges, and gives any maximum of the density on a bond between two like atoms of a non-metal or metalloid to those atoms.", "The remaining notes are on the crystal's structure and ground state.", "In our tests on oxides of divalent Mn or Ni, the gap in r²SCAN with a U was mostly too narrow, by up to 1.8 eV.", "r²SCAN+U can choose the wrong magnetic order, or give one to a crystal that really has none."], "caution": "The crystal's structure or ground state is in some doubt; see the notes after the results.", "values": {"mean_charges_e": {"Ni": 1.44, "P": 3.89, "O": -1.52}, "charges_of_unlike_sites_e": {"O1": -1.5, "O2": -1.51, "O3": -1.51, "O4": -1.62, "O5": -1.5, "O6": -1.53, "O7": -1.5}, "mean_basin_volumes_Å3": {"Ni": 9.7, "P": 2.7, "O": 13.4}}, "structure": {"cell": {"a": 6.947, "b": 8.281, "c": 8.991, "beta": 113.72}, "sites": [["Ni", "4e", 0.1937, 0.0589, 0.322], ["Ni", "4e", 0.2696, 0.0744, 0.8911], ["P", "4e", 0.0297, 0.7251, 0.9659], ["P", "4e", 0.4395, 0.7294, 0.2563], ["O", "4e", 0.0243, 0.0883, 0.6581], ["O", "4e", 0.0523, 0.6116, 0.396], ["O", "4e", 0.1217, 0.2357, 0.4495], ["O", "4e", 0.2499, 0.6666, 0.0956], ["O", "4e", 0.3784, 0.2383, 0.2981], ["O", "4e", 0.3824, 0.6122, 0.8073], ["O", "4e", 0.4766, 0.5942, 0.3802]], "relaxed_in": "r²SCAN+U (U = 2.4 eV on Ni)", "starting_structure": "a calculated one from the Materials Project"}, "ground_state": {"method": "r²SCAN+U", "program": "our DFT code", "energy_above_hull_meV_per_atom": 0, "magnetic_order": "ferrimagnetic", "kind_of_order_is_decided_in_this_method": false}, "notes_on_the_results": {"notes": ["The remaining notes are on the crystal's structure and ground state.", "The magnetic order is undecided, since the lowest states are too close to rank with confidence."]}, "run_times": {"this_property": ["Our DFT code, r²SCAN+U single point with Bader charges (44 atoms, 96 k-points, spin-polarised): 4.6 min on 16 vCPUs (AMD EPYC)."]}}